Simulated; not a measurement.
{"formula": "TiPdPtGa", "space_group": "I-4m2", "property": "plasma frequency and Fermi velocity", "method": {"name": "r²SCAN", "program": "The DFT code and BoltzTraP2 26.3.1", "known_error": "In our tests on 28 metals, its plasma frequencies missed the measured ones by 13% in the median and were mostly too high, most of all in the magnets Fe and FeSn, at 1.7 and 2.6 times the measured."}, "notes": ["BoltzTraP2 interpolated the bands from 301 irreducible k-points. The sums over the Fermi surface are at 300 K, without spin–orbit coupling. The plasma frequency is Drude's, unscreened. All electrons are taken to have one mean free path λ, which isn't calculated. Correlations that make electrons heavier are left out.", "These are the figures of the magnetic order that is given, and can change much with that order.", "The remaining notes are on the crystal's structure and ground state.", "r²SCAN can give a metal moments that are too large, or that the real one lacks, and can choose the wrong order."], "values": {"plasma_frequency_eV": 2.12, "rms_fermi_velocity_1e5_m_per_s": 2.99, "resistivity_times_mean_free_path_1e-16_ohm_m2": 34.8, "lowest_plasma_frequency_eV": 1.81, "highest_plasma_frequency_eV": 2.26, "resistivity_times_mean_free_path_along_best_axis_1e-16_ohm_m2": 31.4, "resistivity_times_mean_free_path_along_worst_axis_1e-16_ohm_m2": 44.4, "spin_polarisation_of_current_percent": 35}, "structure": {"cell": {"a": 4.025, "c": 7.368}, "sites": [["Ti", "2a", 0, 0, 0], ["Pd", "2c", 0, 0.5, 0.25], ["Pt", "2d", 0, 0.5, 0.75], ["Ga", "2b", 0, 0, 0.5]], "relaxed_in": "r²SCAN", "starting_structure": "a calculated one from the Alexandria database"}, "ground_state": {"method": "r²SCAN", "program": "dft", "energy_above_hull_meV_per_atom": 42, "magnetic_order": "ferromagnetic"}, "notes_on_the_results": {"notes": ["The plasma frequency is 2.26 eV in the ab plane and 1.81 along c, with a root mean square of 2.12.", "The resistivity times λ is 31.4 × 10⁻¹⁶ Ω m² in the ab plane and 44.4 along c, with a harmonic mean of 34.8.", "The mean plasma frequency is 1.74 eV for the majority spin and 1.21 eV for the minority spin, which add in squares. In these sums the two spins have 0.21 and 0.07 states per eV and atom, with root-mean-square velocities of 2.85 and 3.36 × 10⁵ m/s. With one relaxation time, the current's spin polarisation is 35%, in favour of the majority spin."]}, "run_times": {"this_property": ["r²SCAN single point with band energies (4 atoms, 3,456 k-points, bands at 114 k-points, spin-polarised): 54 s on 4 vCPUs (Intel Xeon).", "r²SCAN single point with band energies, 2 runs (4 atoms, 3,456 k-points, spin-polarised): 22 s (bands at 301 k-points) and 25 s (bands at 320 k-points) on 16 vCPUs (Intel Xeon).", "BoltzTraP2, band interpolation and Boltzmann transport, 2 runs (4 atoms, 8 bands): 4 s (114 irreducible k-points) and 5 s (301 irreducible k-points) on 4 vCPUs (AMD EPYC).", "Together these used 17 vCPU-minutes."]}}